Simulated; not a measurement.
{"material": "amorphous Zr₀.₈La₀.₂O₁.₆₃N₀.₁₈ on GaN", "family": "amorphous insulators on GaN and silicon carbide", "design": {"channel": "GaN", "host": "Zr", "guest": "La", "share": 0.2, "nitrogen": 0.1}, "what": "one periodic stack of amorphous Zr₀.₈La₀.₂O₁.₆₃N₀.₁₈ and GaN(0001), with two interfaces", "formula": "Ga120La7Zr28H18N127O65", "method": "Quenched from the melt with the learned potential PET-MAD, and partly relaxed in r²SCAN with the channel's inner planes held. The barriers use this stack's line-up, HSE06 edges for the channel, and dielectric-dependent PBE0 edges for the vibrating glass. The channel is two mirrored halves, whose backs are capped with hydrogen and face each other across a gap.", "check_against_measurements": {"summary": "Barriers for holes were compared with 18 photoemission values from three groups, mostly of simple oxides on GaN. A change of insulator within one group's values was 0.63 eV off, against 1.03 eV for predicting no change, but among the metal oxides alone it was hardly better than predicting no change. Barriers for electrons failed the same check (1.6 eV off, no better than no change), and oxynitrides, the interface's own dipole and the other properties are unchecked.", "properties": {"barrier for holes": {"bar": "missed, with an error in a change of 0.63 eV, where 0.5 was allowed and predicting no change gives 1.03", "least_change_taken_as_resolved": "0.65 eV"}}, "failed": {"barrier for electrons": "an error in a change of 1.63 eV, against a bar of 0.50 and 1.60 for predicting no change"}}, "known_limit": "Against 12 measured cases on GaN and SiC, ten of this method's conduction edges were within about 0.8 eV, as often high as low. MgO's was about 3 eV too low, and that of an oxide of Al and Ti 1.5 eV too high. So a change in the barrier for electrons between insulators was no better than predicting none.", "caveats": ["By our own rule, a cell is partly crystallised if its cations' strongest Bragg peak is over half a perfect crystal's. Glassy ones have 0.15 to 0.4 of it, and some lie between.", "The hybrid's gaps of these glasses can miss those of real films by about 2 eV either way. Silica's is 9.9 eV against a measured 8.9 (Afanas'ev and Stesmans, 2000), and MgO's barriers on GaN are 2.3 eV for holes and 0.1 for electrons, against a measured 1.2 and 2.8 (Supardan and colleagues, 2019)."], "against_photoemission": "This very pair wasn't compared. In the check's ZrO₂ on GaN, the insulator's conduction edge over the channel's valence edge is 0.32 eV below one group's measured value, and the barrier for holes is 0.75 eV above one group's measured value. Nitrogen moves the valence edge, and this design may miss by another amount.", "quench_ps": 13.8, "partly_crystallised": false, "strongest_bragg_peak_of_the_cations": 0.353, "barriers_ev": {"electrons": 1.019, "holes": 0.444}, "r2scan_gap_at_one_k_point_ev": 1.843, "largest_force_left_ev_angstrom": 0.092, "structure_from_learned_potential": {"lattice_angstrom": [[9.567, 5.524, 0.0], [-9.567, 5.524, 0.0], [0.0, 0.0, 44.787]], "sites_fractional": [["Ga", 0.0063, 0.512, 0.6278], ["Ga", 0.1669, 0.8429, 0.6261], ["Ga", 0.9938, 0.9983, 0.6263], ["Ga", 0.1681, 0.3352, 0.619], ["Ga", 0.3339, 0.6724, 0.6252], ["Ga", 0.3353, 0.1708, 0.6278], ["Ga", 0.5031, 0.5036, 0.6262], ["Ga", 0.6616, 0.8322, 0.6277], ["Ga", 0.4968, 0.9992, 0.6248], ["Ga", 0.6665, 0.3366, 0.6258], ["Ga", 0.8332, 0.6683, 0.6272], ["Ga", 0.8361, 0.1699, 0.6271], ["N", 0.169, 0.6751, 0.6118], ["N", 0.3335, 0.0061, 0.6115], ["N", 0.1635, 0.1655, 0.6121], ["N", 0.3347, 0.5037, 0.612], ["N", 0.4997, 0.8343, 0.611], ["N", 0.5, 0.3362, 0.6118], ["N", 0.6681, 0.6683, 0.6119], ["N", 0.8296, 0.0011, 0.6125], ["N", 0.6684, 0.1697, 0.6123], ["N", 0.836, 0.5029, 0.6129], ["N", 0.9976, 0.8344, 0.6119], ["N", 0.0027, 0.3413, 0.613], ["Ga", 0.1668, 0.6679, 0.5685], ["Ga", 0.3333, 0.0007, 0.5683], ["Ga", 0.1665, 0.1645, 0.5679], ["Ga", 0.3356, 0.5022, 0.5676], ["Ga", 0.5007, 0.8337, 0.5681], ["Ga", 0.5001, 0.3335, 0.5685], ["Ga", 0.6675, 0.6673, 0.5687], ["Ga", 0.8323, 0.9997, 0.5689], ["Ga", 0.6667, 0.167, 0.5687], ["Ga", 0.8337, 0.5007, 0.5689], ["Ga", 0.9994, 0.8329, 0.5685], ["Ga", 0.9983, 0.3343, 0.5681], ["N", 0.0, 0.5, 0.5542], ["N", 0.1667, 0.8333, 0.5542], ["N", 0.0, 0.0, 0.5542], ["N", 0.1667, 0.3333, 0.5542], ["N", 0.3333, 0.6667, 0.5542], ["N", 0.3333, 0.1667, 0.5542], ["N", 0.5, 0.5, 0.5542], ["N", 0.6667, 0.8333, 0.5542], ["N", 0.5, 0.0, 0.5542], ["N", 0.6667, 0.3333, 0.5542], ["N", 0.8333, 0.6667, 0.5542], ["N", 0.8333, 0.1667, 0.5542], ["Ga", 0.0, 0.5, 0.5105], ["Ga", 0.1667, 0.8333, 0.5105], ["Ga", 0.0, 0.0, 0.5105], ["Ga", 0.1667, 0.3333, 0.5105], ["Ga", 0.3333, 0.6667, 0.5105], ["Ga", 0.3333, 0.1667, 0.5105], ["Ga", 0.5, 0.5, 0.5105], ["Ga", 0.6667, 0.8333, 0.5105], ["Ga", 0.5, 0.0, 0.5105], ["Ga", 0.6667, 0.3333, 0.5105], ["Ga", 0.8333, 0.6667, 0.5105], ["Ga", 0.8333, 0.1667, 0.5105], ["N", 0.1667, 0.6667, 0.4962], ["N", 0.3333, 1.0, 0.4962], ["N", 0.1667, 0.1667, 0.4962], ["N", 0.3333, 0.5, 0.4962], ["N", 0.5, 0.8333, 0.4962], ["N", 0.5, 0.3333, 0.4962], ["N", 0.6667, 0.6667, 0.4962], ["N", 0.8333, 1.0, 0.4962], ["N", 0.6667, 0.1667, 0.4962], ["N", 0.8333, 0.5, 0.4962], ["N", 0.0, 0.8333, 0.4962], ["N", 1.0, 0.3333, 0.4962], ["Ga", 0.1667, 0.6667, 0.4525], ["Ga", 0.3333, 1.0, 0.4525], ["Ga", 0.1667, 0.1667, 0.4525], ["Ga", 0.3333, 0.5, 0.4525], ["Ga", 0.5, 0.8333, 0.4525], ["Ga", 0.5, 0.3333, 0.4525], ["Ga", 0.6667, 0.6667, 0.4525], ["Ga", 0.8333, 1.0, 0.4525], ["Ga", 0.6667, 0.1667, 0.4525], ["Ga", 0.8333, 0.5, 0.4525], ["Ga", 0.0, 0.8333, 0.4525], ["Ga", 1.0, 0.3333, 0.4525], ["N", 0.0, 0.5, 0.4382], ["N", 0.1667, 0.8333, 0.4382], ["N", 0.0, 0.0, 0.4382], ["N", 0.1667, 0.3333, 0.4382], ["N", 0.3333, 0.6667, 0.4382], ["N", 0.3333, 0.1667, 0.4382], ["N", 0.5, 0.5, 0.4382], ["N", 0.6667, 0.8333, 0.4382], ["N", 0.5, 0.0, 0.4382], ["N", 0.6667, 0.3333, 0.4382], ["N", 0.8333, 0.6667, 0.4382], ["N", 0.8333, 0.1667, 0.4382], ["Ga", 0.0, 0.5, 0.3945], ["Ga", 0.1667, 0.8333, 0.3945], ["Ga", 0.0, 0.0, 0.3945], ["Ga", 0.1667, 0.3333, 0.3945], ["Ga", 0.3333, 0.6667, 0.3945], ["Ga", 0.3333, 0.1667, 0.3945], ["Ga", 0.5, 0.5, 0.3945], ["Ga", 0.6667, 0.8333, 0.3945], ["Ga", 0.5, 0.0, 0.3945], ["Ga", 0.6667, 0.3333, 0.3945], ["Ga", 0.8333, 0.6667, 0.3945], ["Ga", 0.8333, 0.1667, 0.3945], ["N", 0.1667, 0.6667, 0.3802], ["N", 0.3333, 1.0, 0.3802], ["N", 0.1667, 0.1667, 0.3802], ["N", 0.3333, 0.5, 0.3802], ["N", 0.5, 0.8333, 0.3802], ["N", 0.5, 0.3333, 0.3802], ["N", 0.6667, 0.6667, 0.3802], ["N", 0.8333, 1.0, 0.3802], ["N", 0.6667, 0.1667, 0.3802], ["N", 0.8333, 0.5, 0.3802], ["N", 0.0, 0.8333, 0.3802], ["N", 1.0, 0.3333, 0.3802], ["H", 0.3333, 1.0, 0.3574], ["H", 0.1667, 0.1667, 0.3574], ["H", 0.3333, 0.5, 0.3574], ["H", 0.5, 0.8333, 0.3574], ["H", 0.6667, 0.6667, 0.3574], ["H", 0.6667, 0.1667, 0.3574], ["H", 0.8333, 0.5, 0.3574], ["H", 0.0, 0.8333, 0.3574], ["H", 1.0, 0.3333, 0.3574], ["Ga", 0.0019, 0.5036, 0.9973], ["Ga", 0.1642, 0.8309, 0.0025], ["Ga", 0.0035, 0.0005, 0.0017], ["Ga", 0.1663, 0.3353, 0.0013], ["Ga", 0.3335, 0.664, 0.9981], ["Ga", 0.3352, 0.1642, 0.0022], ["Ga", 0.499, 0.4971, 0.0005], ["Ga", 0.6704, 0.8319, 0.0004], ["Ga", 0.5, 0.9982, 0.0002], ["Ga", 0.6705, 0.3289, 0.0006], ["Ga", 0.8293, 0.6622, 0.0011], ["Ga", 0.8337, 0.1594, 0.9962], ["N", 0.167, 0.6647, 0.0141], ["N", 0.3331, 0.9966, 0.0153], ["N", 0.1689, 0.1687, 0.015], ["N", 0.3341, 0.4983, 0.0148], ["N", 0.5016, 0.8315, 0.0132], ["N", 0.5034, 0.3313, 0.0143], ["N", 0.665, 0.6638, 0.0149], ["N", 0.8356, 0.9995, 0.0144], ["N", 0.6701, 0.1622, 0.0136], ["N", 0.8358, 0.4982, 0.0142], ["N", 0.9961, 0.8305, 0.0149], ["N", 0.9952, 0.3322, 0.0121], ["Ga", 0.1667, 0.6654, 0.0577], ["Ga", 0.3338, 0.9995, 0.0586], ["Ga", 0.1671, 0.1673, 0.0585], ["Ga", 0.3337, 0.5002, 0.058], ["Ga", 0.4998, 0.8326, 0.0573], ["Ga", 0.5009, 0.3335, 0.0581], ["Ga", 0.6665, 0.6665, 0.0583], ["Ga", 0.8333, 0.0007, 0.0579], ["Ga", 0.6677, 0.1659, 0.0575], ["Ga", 0.8344, 0.4997, 0.0578], ["Ga", 0.9992, 0.833, 0.0585], ["Ga", 0.9983, 0.3332, 0.0569], ["N", 0.0, 0.5, 0.0723], ["N", 0.1667, 0.8333, 0.0723], ["N", 0.0, 0.0, 0.0723], ["N", 0.1667, 0.3333, 0.0723], ["N", 0.3333, 0.6667, 0.0723], ["N", 0.3333, 0.1667, 0.0723], ["N", 0.5, 0.5, 0.0723], ["N", 0.6667, 0.8333, 0.0723], ["N", 0.5, 0.0, 0.0723], ["N", 0.6667, 0.3333, 0.0723], ["N", 0.8333, 0.6667, 0.0723], ["N", 0.8333, 0.1667, 0.0723], ["Ga", 0.0, 0.5, 0.116], ["Ga", 0.1667, 0.8333, 0.116], ["Ga", 0.0, 0.0, 0.116], ["Ga", 0.1667, 0.3333, 0.116], ["Ga", 0.3333, 0.6667, 0.116], ["Ga", 0.3333, 0.1667, 0.116], ["Ga", 0.5, 0.5, 0.116], ["Ga", 0.6667, 0.8333, 0.116], ["Ga", 0.5, 0.0, 0.116], ["Ga", 0.6667, 0.3333, 0.116], ["Ga", 0.8333, 0.6667, 0.116], ["Ga", 0.8333, 0.1667, 0.116], ["N", 0.1667, 0.6667, 0.1303], ["N", 0.3333, 1.0, 0.1303], ["N", 0.1667, 0.1667, 0.1303], ["N", 0.3333, 0.5, 0.1303], ["N", 0.5, 0.8333, 0.1303], ["N", 0.5, 0.3333, 0.1303], ["N", 0.6667, 0.6667, 0.1303], ["N", 0.8333, 1.0, 0.1303], ["N", 0.6667, 0.1667, 0.1303], ["N", 0.8333, 0.5, 0.1303], ["N", 0.0, 0.8333, 0.1303], ["N", 1.0, 0.3333, 0.1303], ["Ga", 0.1667, 0.6667, 0.174], ["Ga", 0.3333, 1.0, 0.174], ["Ga", 0.1667, 0.1667, 0.174], ["Ga", 0.3333, 0.5, 0.174], ["Ga", 0.5, 0.8333, 0.174], ["Ga", 0.5, 0.3333, 0.174], ["Ga", 0.6667, 0.6667, 0.174], ["Ga", 0.8333, 1.0, 0.174], ["Ga", 0.6667, 0.1667, 0.174], ["Ga", 0.8333, 0.5, 0.174], ["Ga", 0.0, 0.8333, 0.174], ["Ga", 1.0, 0.3333, 0.174], ["N", 0.0, 0.5, 0.1883], ["N", 0.1667, 0.8333, 0.1883], ["N", 0.0, 0.0, 0.1883], ["N", 0.1667, 0.3333, 0.1883], ["N", 0.3333, 0.6667, 0.1883], ["N", 0.3333, 0.1667, 0.1883], ["N", 0.5, 0.5, 0.1883], ["N", 0.6667, 0.8333, 0.1883], ["N", 0.5, 0.0, 0.1883], ["N", 0.6667, 0.3333, 0.1883], ["N", 0.8333, 0.6667, 0.1883], ["N", 0.8333, 0.1667, 0.1883], ["Ga", 0.0, 0.5, 0.232], ["Ga", 0.1667, 0.8333, 0.232], ["Ga", 0.0, 0.0, 0.232], ["Ga", 0.1667, 0.3333, 0.232], ["Ga", 0.3333, 0.6667, 0.232], ["Ga", 0.3333, 0.1667, 0.232], ["Ga", 0.5, 0.5, 0.232], ["Ga", 0.6667, 0.8333, 0.232], ["Ga", 0.5, 0.0, 0.232], ["Ga", 0.6667, 0.3333, 0.232], ["Ga", 0.8333, 0.6667, 0.232], ["Ga", 0.8333, 0.1667, 0.232], ["N", 0.1667, 0.6667, 0.2462], ["N", 0.3333, 1.0, 0.2462], ["N", 0.1667, 0.1667, 0.2462], ["N", 0.3333, 0.5, 0.2462], ["N", 0.5, 0.8333, 0.2462], ["N", 0.5, 0.3333, 0.2462], ["N", 0.6667, 0.6667, 0.2462], ["N", 0.8333, 1.0, 0.2462], ["N", 0.6667, 0.1667, 0.2462], ["N", 0.8333, 0.5, 0.2462], ["N", 0.0, 0.8333, 0.2462], ["N", 1.0, 0.3333, 0.2462], ["H", 0.3333, 1.0, 0.269], ["H", 0.1667, 0.1667, 0.269], ["H", 0.3333, 0.5, 0.269], ["H", 0.5, 0.8333, 0.269], ["H", 0.6667, 0.6667, 0.269], ["H", 0.6667, 0.1667, 0.269], ["H", 0.8333, 0.5, 0.269], ["H", 0.0, 0.8333, 0.269], ["H", 1.0, 0.3333, 0.269], ["O", 0.8196, 0.1198, 0.9545], ["Zr", 0.4228, 0.3549, 0.8804], ["O", 0.2248, 0.1992, 0.8584], ["La", 0.5082, 0.6879, 0.9277], ["O", 0.687, 0.4939, 0.7173], ["O", 0.6831, 0.3251, 0.9591], ["O", 0.8364, 0.3354, 0.7131], ["La", 0.2631, 0.2005, 0.8094], ["O", 0.3301, 0.6978, 0.7236], ["O", 0.51, 0.2692, 0.7819], ["Zr", 0.4743, 0.6557, 0.6944], ["O", 0.4466, 0.9716, 0.9017], ["O", 0.0417, 0.9648, 0.822], ["N", 0.321, 0.6374, 0.9571], ["O", 0.8691, 0.7387, 0.7719], ["O", 0.0161, 0.4364, 0.7854], ["O", 0.0184, 0.1057, 0.9046], ["Zr", 0.3162, 0.8666, 0.8068], ["N", 0.3257, 0.1876, 0.6691], ["Zr", 0.8094, 0.814, 0.6915], ["La", 0.6564, 0.9254, 0.7612], ["La", 0.0195, 0.5508, 0.8288], ["O", 0.6467, 0.74, 0.7263], ["O", 0.7041, 0.9481, 0.8995], ["O", 0.8583, 0.1546, 0.7612], ["Zr", 0.1565, 0.5831, 0.7577], ["N", 0.5762, 0.5463, 0.8979], ["Zr", 0.3392, 0.7994, 0.8758], ["Zr", 0.234, 0.3269, 0.744], ["O", 0.6995, 0.8282, 0.9593], ["Zr", 0.8525, 0.9602, 0.9309], ["Zr", 0.6434, 0.4594, 0.9352], ["O", 0.8454, 0.1931, 0.6677], ["O", 0.1073, 0.2141, 0.78], ["O", 0.3678, 0.4497, 0.7802], ["Zr", 0.9859, 0.6897, 0.9322], ["La", 0.6067, 0.5411, 0.7597], ["O", 0.7187, 0.0404, 0.7147], ["O", 0.3173, 0.1437, 0.961], ["O", 0.5307, 0.2882, 0.9083], ["O", 0.6631, 0.3385, 0.6677], ["N", 0.643, 0.7972, 0.6688], ["Zr", 0.937, 0.2189, 0.804], ["O", 0.2634, 0.3568, 0.9064], ["O", 0.6129, 0.3969, 0.8493], ["O", 0.4887, 0.012, 0.959], ["Zr", 0.8637, 0.5152, 0.6987], ["O", 0.2495, 0.9319, 0.7221], ["O", 0.4192, 0.0715, 0.83], ["O", 0.9812, 0.8933, 0.7221], ["Zr", 0.1646, 0.4923, 0.932], ["O", 0.0861, 0.1781, 0.7119], ["Zr", 0.7423, 0.5994, 0.8712], ["O", 0.2512, 0.0803, 0.9079], ["O", 0.411, 0.4686, 0.8435], ["N", 0.4891, 0.822, 0.8411], ["O", 0.0246, 0.3905, 0.8956], ["Zr", 0.0748, 0.2716, 0.8728], ["O", 0.4852, 0.9835, 0.7731], ["O", 0.3005, 0.626, 0.8964], ["Zr", 0.3121, 0.9728, 0.9349], ["O", 0.8871, 0.1332, 0.8522], ["Zr", 0.6546, 0.1472, 0.6869], ["O", 0.7548, 0.7889, 0.8542], ["O", 0.4189, 0.4675, 0.7203], ["O", 0.0176, 0.0215, 0.9601], ["O", 0.5135, 0.4985, 0.9591], ["Zr", 0.8546, 0.8154, 0.8114], ["Zr", 0.4339, 0.6181, 0.8163], ["O", 0.1723, 0.8684, 0.6673], ["O", 0.4897, 0.5006, 0.6673], ["O", 0.3202, 0.6806, 0.7903], ["O", 0.9804, 0.9773, 0.6676], ["Zr", 0.411, 0.0906, 0.7503], ["O", 0.5396, 0.1913, 0.7164], ["O", 0.0178, 0.5315, 0.9539], ["O", 0.1454, 0.8344, 0.9611], ["O", 0.772, 0.2545, 0.8163], ["O", 0.325, 0.6689, 0.6667], ["O", 0.1524, 0.3303, 0.9594], ["O", 0.5008, 0.997, 0.6654], ["Zr", 0.923, 0.2134, 0.719], ["O", 0.1141, 0.4089, 0.7323], ["O", 0.8746, 0.6556, 0.8338], ["O", 0.8206, 0.6347, 0.9598], ["La", 0.0972, 0.9387, 0.8719], ["O", 0.2384, 0.9861, 0.7795], ["Zr", 0.4833, 0.3383, 0.6945], ["Zr", 0.1637, 0.0443, 0.6953], ["Zr", 0.5915, 0.2451, 0.8205], ["O", 0.7923, 0.9737, 0.8074], ["O", 0.8289, 0.5383, 0.9033], ["Zr", 0.1841, 0.185, 0.9366], ["O", 0.0965, 0.3644, 0.8324], ["O", 0.8348, 0.6669, 0.6696], ["O", 0.1667, 0.8001, 0.9057], ["O", 0.0286, 0.5611, 0.6684], ["O", 0.1178, 0.7177, 0.7855], ["O", 0.9101, 0.8138, 0.909], ["O", 0.3171, 0.2015, 0.7305], ["La", 0.6656, 0.1531, 0.9244], ["Zr", 0.2064, 0.7351, 0.6927], ["N", 0.1996, 0.7814, 0.8441], ["Zr", 0.0655, 0.8207, 0.7528], ["Zr", 0.7039, 0.9375, 0.853], ["N", 0.0448, 0.6488, 0.7263], ["O", 0.6189, 0.7006, 0.7966]]}, "structure_after_r2scan": {"lattice_angstrom": [[9.567, 5.524, 0.0], [-9.567, 5.524, 0.0], [0.0, 0.0, 44.787]], "sites_fractional": [["Ga", 0.0062, 0.5104, 0.6278], ["Ga", 0.1666, 0.841, 0.6262], ["Ga", 0.9934, 0.9965, 0.6265], ["Ga", 0.168, 0.334, 0.6195], ["Ga", 0.3336, 0.6704, 0.6254], ["Ga", 0.3346, 0.169, 0.628], ["Ga", 0.5031, 0.502, 0.6264], ["Ga", 0.6612, 0.8301, 0.6282], ["Ga", 0.4966, 0.9977, 0.6252], ["Ga", 0.6664, 0.3346, 0.6261], ["Ga", 0.8331, 0.6665, 0.6272], ["Ga", 0.836, 0.1685, 0.6274], ["N", 0.1691, 0.6737, 0.6118], ["N", 0.3334, 0.0044, 0.6115], ["N", 0.1629, 0.1642, 0.6122], ["N", 0.3348, 0.5022, 0.6119], ["N", 0.4995, 0.8329, 0.6112], ["N", 0.5001, 0.3348, 0.6119], ["N", 0.6682, 0.6666, 0.6119], ["N", 0.8295, 0.9997, 0.6127], ["N", 0.6682, 0.168, 0.6124], ["N", 0.8356, 0.5012, 0.6129], ["N", 0.9974, 0.8329, 0.6118], ["N", 0.0025, 0.3398, 0.613], ["Ga", 0.167, 0.6681, 0.5686], ["Ga", 0.3334, 0.0006, 0.5685], ["Ga", 0.1663, 0.1643, 0.5681], ["Ga", 0.3355, 0.502, 0.5678], ["Ga", 0.5008, 0.8337, 0.5683], ["Ga", 0.5, 0.3333, 0.5687], ["Ga", 0.6675, 0.6672, 0.5688], ["Ga", 0.8321, 0.9993, 0.5691], ["Ga", 0.6667, 0.1668, 0.5689], ["Ga", 0.8335, 0.5006, 0.569], ["Ga", 0.9994, 0.8326, 0.5686], ["Ga", 0.9984, 0.3343, 0.5683], ["N", 0.0, 0.5, 0.5542], ["N", 0.1667, 0.8333, 0.5542], ["N", 0.0, 0.0, 0.5542], ["N", 0.1667, 0.3333, 0.5542], ["N", 0.3333, 0.6667, 0.5542], ["N", 0.3333, 0.1667, 0.5542], ["N", 0.5, 0.5, 0.5542], ["N", 0.6667, 0.8333, 0.5542], ["N", 0.5, 0.0, 0.5542], ["N", 0.6667, 0.3333, 0.5542], ["N", 0.8333, 0.6667, 0.5542], ["N", 0.8333, 0.1667, 0.5542], ["Ga", 0.0, 0.5, 0.5105], ["Ga", 0.1667, 0.8333, 0.5105], ["Ga", 0.0, 0.0, 0.5105], ["Ga", 0.1667, 0.3333, 0.5105], ["Ga", 0.3333, 0.6667, 0.5105], ["Ga", 0.3333, 0.1667, 0.5105], ["Ga", 0.5, 0.5, 0.5105], ["Ga", 0.6667, 0.8333, 0.5105], ["Ga", 0.5, 0.0, 0.5105], ["Ga", 0.6667, 0.3333, 0.5105], ["Ga", 0.8333, 0.6667, 0.5105], ["Ga", 0.8333, 0.1667, 0.5105], ["N", 0.1667, 0.6667, 0.4962], ["N", 0.3333, 1.0, 0.4962], ["N", 0.1667, 0.1667, 0.4962], ["N", 0.3333, 0.5, 0.4962], ["N", 0.5, 0.8333, 0.4962], ["N", 0.5, 0.3333, 0.4962], ["N", 0.6667, 0.6667, 0.4962], ["N", 0.8333, 1.0, 0.4962], ["N", 0.6667, 0.1667, 0.4962], ["N", 0.8333, 0.5, 0.4962], ["N", 0.0, 0.8333, 0.4962], ["N", 1.0, 0.3333, 0.4962], ["Ga", 0.1667, 0.6667, 0.4525], ["Ga", 0.3333, 1.0, 0.4525], ["Ga", 0.1667, 0.1667, 0.4525], ["Ga", 0.3333, 0.5, 0.4525], ["Ga", 0.5, 0.8333, 0.4525], ["Ga", 0.5, 0.3333, 0.4525], ["Ga", 0.6667, 0.6667, 0.4525], ["Ga", 0.8333, 1.0, 0.4525], ["Ga", 0.6667, 0.1667, 0.4525], ["Ga", 0.8333, 0.5, 0.4525], ["Ga", 0.0, 0.8333, 0.4525], ["Ga", 1.0, 0.3333, 0.4525], ["N", 0.0, 0.5, 0.4382], ["N", 0.1667, 0.8333, 0.4382], ["N", 0.0, 0.0, 0.4382], ["N", 0.1667, 0.3333, 0.4382], ["N", 0.3333, 0.6667, 0.4382], ["N", 0.3333, 0.1667, 0.4382], ["N", 0.5, 0.5, 0.4382], ["N", 0.6667, 0.8333, 0.4382], ["N", 0.5, 0.0, 0.4382], ["N", 0.6667, 0.3333, 0.4382], ["N", 0.8333, 0.6667, 0.4382], ["N", 0.8333, 0.1667, 0.4382], ["Ga", 0.0, 0.5, 0.3945], ["Ga", 0.1667, 0.8333, 0.3945], ["Ga", 0.0, 0.0, 0.3945], ["Ga", 0.1667, 0.3333, 0.3945], ["Ga", 0.3333, 0.6667, 0.3945], ["Ga", 0.3333, 0.1667, 0.3945], ["Ga", 0.5, 0.5, 0.3945], ["Ga", 0.6667, 0.8333, 0.3945], ["Ga", 0.5, 0.0, 0.3945], ["Ga", 0.6667, 0.3333, 0.3945], ["Ga", 0.8333, 0.6667, 0.3945], ["Ga", 0.8333, 0.1667, 0.3945], ["N", 0.1667, 0.6667, 0.3802], ["N", 0.3333, 1.0, 0.3802], ["N", 0.1667, 0.1667, 0.3802], ["N", 0.3333, 0.5, 0.3802], ["N", 0.5, 0.8333, 0.3802], ["N", 0.5, 0.3333, 0.3802], ["N", 0.6667, 0.6667, 0.3802], ["N", 0.8333, 1.0, 0.3802], ["N", 0.6667, 0.1667, 0.3802], ["N", 0.8333, 0.5, 0.3802], ["N", 0.0, 0.8333, 0.3802], ["N", 1.0, 0.3333, 0.3802], ["H", 0.3333, 1.0, 0.3574], ["H", 0.1667, 0.1667, 0.3574], ["H", 0.3333, 0.5, 0.3574], ["H", 0.5, 0.8333, 0.3574], ["H", 0.6667, 0.6667, 0.3574], ["H", 0.6667, 0.1667, 0.3574], ["H", 0.8333, 0.5, 0.3574], ["H", 0.0, 0.8333, 0.3574], ["H", 1.0, 0.3333, 0.3574], ["Ga", 0.001, 0.5045, 0.9975], ["Ga", 0.165, 0.8322, 0.0019], ["Ga", 0.0025, 0.0015, 0.0025], ["Ga", 0.1655, 0.3358, 0.0019], ["Ga", 0.3332, 0.6638, 0.9975], ["Ga", 0.3342, 0.1646, 0.0022], ["Ga", 0.4992, 0.4972, 0.0003], ["Ga", 0.668, 0.8308, 0.0002], ["Ga", 0.4989, 0.9992, 0.9999], ["Ga", 0.671, 0.3297, 0.0006], ["Ga", 0.829, 0.6623, 0.0012], ["Ga", 0.8322, 0.1597, 0.997], ["N", 0.1672, 0.6657, 0.014], ["N", 0.3326, 0.9975, 0.0154], ["N", 0.1687, 0.1696, 0.0155], ["N", 0.3345, 0.4987, 0.0148], ["N", 0.5006, 0.8324, 0.0132], ["N", 0.5032, 0.3314, 0.0143], ["N", 0.6648, 0.6639, 0.015], ["N", 0.8336, 0.9985, 0.0147], ["N", 0.6688, 0.1624, 0.0139], ["N", 0.8357, 0.4988, 0.0145], ["N", 0.9966, 0.831, 0.0148], ["N", 0.9946, 0.333, 0.0125], ["Ga", 0.1668, 0.6657, 0.0574], ["Ga", 0.3336, 0.9995, 0.0585], ["Ga", 0.1672, 0.1676, 0.0586], ["Ga", 0.334, 0.5005, 0.0579], ["Ga", 0.4996, 0.8329, 0.0571], ["Ga", 0.5009, 0.3337, 0.0579], ["Ga", 0.6664, 0.6665, 0.0582], ["Ga", 0.8328, 0.0003, 0.0579], ["Ga", 0.6673, 0.1658, 0.0575], ["Ga", 0.8344, 0.4998, 0.0579], ["Ga", 0.9993, 0.8328, 0.0583], ["Ga", 0.998, 0.3333, 0.057], ["N", 0.0, 0.5, 0.0723], ["N", 0.1667, 0.8333, 0.0723], ["N", 0.0, 0.0, 0.0723], ["N", 0.1667, 0.3333, 0.0723], ["N", 0.3333, 0.6667, 0.0723], ["N", 0.3333, 0.1667, 0.0723], ["N", 0.5, 0.5, 0.0723], ["N", 0.6667, 0.8333, 0.0723], ["N", 0.5, 0.0, 0.0723], ["N", 0.6667, 0.3333, 0.0723], ["N", 0.8333, 0.6667, 0.0723], ["N", 0.8333, 0.1667, 0.0723], ["Ga", 0.0, 0.5, 0.116], ["Ga", 0.1667, 0.8333, 0.116], ["Ga", 0.0, 0.0, 0.116], ["Ga", 0.1667, 0.3333, 0.116], ["Ga", 0.3333, 0.6667, 0.116], ["Ga", 0.3333, 0.1667, 0.116], ["Ga", 0.5, 0.5, 0.116], ["Ga", 0.6667, 0.8333, 0.116], ["Ga", 0.5, 0.0, 0.116], ["Ga", 0.6667, 0.3333, 0.116], ["Ga", 0.8333, 0.6667, 0.116], ["Ga", 0.8333, 0.1667, 0.116], ["N", 0.1667, 0.6667, 0.1303], ["N", 0.3333, 1.0, 0.1303], ["N", 0.1667, 0.1667, 0.1303], ["N", 0.3333, 0.5, 0.1303], ["N", 0.5, 0.8333, 0.1303], ["N", 0.5, 0.3333, 0.1303], ["N", 0.6667, 0.6667, 0.1303], ["N", 0.8333, 1.0, 0.1303], ["N", 0.6667, 0.1667, 0.1303], ["N", 0.8333, 0.5, 0.1303], ["N", 0.0, 0.8333, 0.1303], ["N", 1.0, 0.3333, 0.1303], ["Ga", 0.1667, 0.6667, 0.174], ["Ga", 0.3333, 1.0, 0.174], ["Ga", 0.1667, 0.1667, 0.174], ["Ga", 0.3333, 0.5, 0.174], ["Ga", 0.5, 0.8333, 0.174], ["Ga", 0.5, 0.3333, 0.174], ["Ga", 0.6667, 0.6667, 0.174], ["Ga", 0.8333, 1.0, 0.174], ["Ga", 0.6667, 0.1667, 0.174], ["Ga", 0.8333, 0.5, 0.174], ["Ga", 0.0, 0.8333, 0.174], ["Ga", 1.0, 0.3333, 0.174], ["N", 0.0, 0.5, 0.1883], ["N", 0.1667, 0.8333, 0.1883], ["N", 0.0, 0.0, 0.1883], ["N", 0.1667, 0.3333, 0.1883], ["N", 0.3333, 0.6667, 0.1883], ["N", 0.3333, 0.1667, 0.1883], ["N", 0.5, 0.5, 0.1883], ["N", 0.6667, 0.8333, 0.1883], ["N", 0.5, 0.0, 0.1883], ["N", 0.6667, 0.3333, 0.1883], ["N", 0.8333, 0.6667, 0.1883], ["N", 0.8333, 0.1667, 0.1883], ["Ga", 0.0, 0.5, 0.232], ["Ga", 0.1667, 0.8333, 0.232], ["Ga", 0.0, 0.0, 0.232], ["Ga", 0.1667, 0.3333, 0.232], ["Ga", 0.3333, 0.6667, 0.232], ["Ga", 0.3333, 0.1667, 0.232], ["Ga", 0.5, 0.5, 0.232], ["Ga", 0.6667, 0.8333, 0.232], ["Ga", 0.5, 0.0, 0.232], ["Ga", 0.6667, 0.3333, 0.232], ["Ga", 0.8333, 0.6667, 0.232], ["Ga", 0.8333, 0.1667, 0.232], ["N", 0.1667, 0.6667, 0.2462], ["N", 0.3333, 1.0, 0.2462], ["N", 0.1667, 0.1667, 0.2462], ["N", 0.3333, 0.5, 0.2462], ["N", 0.5, 0.8333, 0.2462], ["N", 0.5, 0.3333, 0.2462], ["N", 0.6667, 0.6667, 0.2462], ["N", 0.8333, 1.0, 0.2462], ["N", 0.6667, 0.1667, 0.2462], ["N", 0.8333, 0.5, 0.2462], ["N", 0.0, 0.8333, 0.2462], ["N", 1.0, 0.3333, 0.2462], ["H", 0.3333, 1.0, 0.269], ["H", 0.1667, 0.1667, 0.269], ["H", 0.3333, 0.5, 0.269], ["H", 0.5, 0.8333, 0.269], ["H", 0.6667, 0.6667, 0.269], ["H", 0.6667, 0.1667, 0.269], ["H", 0.8333, 0.5, 0.269], ["H", 0.0, 0.8333, 0.269], ["H", 1.0, 0.3333, 0.269], ["O", 0.8149, 0.1189, 0.9558], ["Zr", 0.411, 0.33, 0.8823], ["O", 0.2138, 0.1923, 0.858], ["La", 0.5046, 0.6795, 0.9256], ["O", 0.6869, 0.4893, 0.7169], ["O", 0.6892, 0.328, 0.9596], ["O", 0.835, 0.3297, 0.7135], ["La", 0.2634, 0.1903, 0.8096], ["O", 0.3302, 0.6913, 0.7236], ["O", 0.5058, 0.2602, 0.7819], ["Zr", 0.4725, 0.6488, 0.6946], ["O", 0.4465, 0.9729, 0.9014], ["O", 0.0385, 0.945, 0.8222], ["N", 0.324, 0.6393, 0.9566], ["O", 0.8665, 0.7336, 0.7707], ["O", 0.0163, 0.4261, 0.7847], ["O", 0.0162, 0.1063, 0.9057], ["Zr", 0.3074, 0.8556, 0.8059], ["N", 0.3243, 0.1834, 0.6691], ["Zr", 0.8086, 0.8086, 0.6917], ["La", 0.6541, 0.9163, 0.7619], ["La", 0.0138, 0.5424, 0.8279], ["O", 0.6447, 0.7339, 0.7263], ["O", 0.7047, 0.9441, 0.8999], ["O", 0.8573, 0.1452, 0.7621], ["Zr", 0.1569, 0.575, 0.7575], ["N", 0.5679, 0.5288, 0.8977], ["Zr", 0.3383, 0.7991, 0.8753], ["Zr", 0.2325, 0.3173, 0.7443], ["O", 0.6897, 0.8225, 0.9592], ["Zr", 0.8481, 0.9609, 0.9327], ["Zr", 0.6482, 0.4608, 0.9352], ["O", 0.844, 0.1886, 0.6679], ["O", 0.1071, 0.2061, 0.7807], ["O", 0.3648, 0.4401, 0.7806], ["Zr", 0.9884, 0.6995, 0.9322], ["La", 0.6063, 0.5331, 0.7601], ["O", 0.716, 0.036, 0.7154], ["O", 0.3129, 0.1461, 0.9612], ["O", 0.5364, 0.2796, 0.9104], ["O", 0.6623, 0.3338, 0.6678], ["N", 0.6423, 0.7938, 0.6692], ["Zr", 0.9369, 0.2122, 0.8046], ["O", 0.2599, 0.3568, 0.9065], ["O", 0.5945, 0.3641, 0.8507], ["O", 0.4856, 0.017, 0.9591], ["Zr", 0.8631, 0.5089, 0.6985], ["O", 0.2488, 0.9237, 0.7219], ["O", 0.4176, 0.0562, 0.8298], ["O", 0.9819, 0.8869, 0.7215], ["Zr", 0.1607, 0.494, 0.9327], ["O", 0.0818, 0.1685, 0.7127], ["Zr", 0.7225, 0.5716, 0.8683], ["O", 0.2633, 0.1026, 0.9066], ["O", 0.4114, 0.455, 0.8444], ["N", 0.4904, 0.8029, 0.844], ["O", 0.0123, 0.3794, 0.8979], ["Zr", 0.0718, 0.2718, 0.8736], ["O", 0.4865, 0.9796, 0.7735], ["O", 0.2872, 0.6245, 0.8969], ["Zr", 0.3159, 0.9833, 0.9336], ["O", 0.8919, 0.1238, 0.852], ["Zr", 0.6545, 0.1424, 0.6874], ["O", 0.7673, 0.781, 0.8564], ["O", 0.4183, 0.4591, 0.7208], ["O", 0.0161, 0.0286, 0.9616], ["O", 0.5158, 0.4961, 0.9592], ["Zr", 0.8505, 0.8005, 0.8112], ["Zr", 0.4269, 0.6013, 0.8171], ["O", 0.1708, 0.8636, 0.6673], ["O", 0.4881, 0.4953, 0.6673], ["O", 0.3197, 0.6739, 0.7905], ["O", 0.9788, 0.9725, 0.6675], ["Zr", 0.4098, 0.0831, 0.75], ["O", 0.539, 0.1874, 0.7165], ["O", 0.0197, 0.5366, 0.9547], ["O", 0.1514, 0.8408, 0.9607], ["O", 0.7736, 0.2471, 0.817], ["O", 0.3247, 0.6634, 0.6666], ["O", 0.1513, 0.3337, 0.9603], ["O", 0.4985, 0.9942, 0.6657], ["Zr", 0.9212, 0.2072, 0.7199], ["O", 0.116, 0.4015, 0.7321], ["O", 0.8453, 0.6196, 0.8296], ["O", 0.8214, 0.6333, 0.9602], ["La", 0.0831, 0.9445, 0.8736], ["O", 0.2366, 0.9776, 0.779], ["Zr", 0.4822, 0.3328, 0.6948], ["Zr", 0.1622, 0.0384, 0.6952], ["Zr", 0.5879, 0.2288, 0.8196], ["O", 0.7883, 0.9587, 0.808], ["O", 0.831, 0.5492, 0.9018], ["Zr", 0.1792, 0.1883, 0.9375], ["O", 0.0923, 0.3659, 0.8336], ["O", 0.8335, 0.6628, 0.6694], ["O", 0.1649, 0.8135, 0.9047], ["O", 0.0277, 0.5566, 0.6682], ["O", 0.1138, 0.708, 0.7847], ["O", 0.9196, 0.8291, 0.9147], ["O", 0.3144, 0.1923, 0.7301], ["La", 0.6672, 0.1549, 0.9241], ["Zr", 0.207, 0.7312, 0.6928], ["N", 0.1958, 0.7688, 0.8434], ["Zr", 0.0631, 0.8131, 0.7524], ["Zr", 0.7056, 0.9238, 0.8537], ["N", 0.0448, 0.6416, 0.726], ["O", 0.6151, 0.6853, 0.7983]]}, "definitions": "The barrier for holes is the channel's valence edge less the insulator's, and that for electrons is the insulator's conduction edge less the channel's. By our own rule, the glass's valence edge passes over one filled level for every 20 anions, which in oxides usually puts it 0.2 to 0.7 eV under the highest, and with nitrogen can put it further. Its conduction edge passes over up to as many empty levels that are spread over fewer than ten atoms.", "run_times": ["r²SCAN and HSE06 on the channel's crystal (4 atoms): 11 s on 16 vCPUs (Intel Xeon).", "melt, quench and vibrations of the glass with PET-MAD, 6 runs (98 atoms): 2,996 to 3,980 s each on 4 vCPUs (AMD EPYC).", "r²SCAN relaxation of the glass in the DFT code, 6 runs (98 atoms): 224 to 874 s each on 16 vCPUs (Intel Xeon).", "levels of the glass in the DFT code, once with HSE06 and twice with dielectric-dependent PBE0, 6 runs (98 atoms): 295 to 595 s each on 16 vCPUs (Intel Xeon).", "melt and quench of the insulator on the channel with PET-MAD, 10 runs (275 atoms): 1,145 to 1,849 s each on 16 vCPUs (AMD EPYC).", "r²SCAN relaxation of the stack in the DFT code, 10 runs (365 atoms): 373 to 1,210 s each on 16 vCPUs (Intel Xeon)."]}